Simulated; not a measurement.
{"formula": "C6H3Cl2OTl", "space_group": "C2", "property": "electric field gradients and quadrupole couplings", "method": {"name": "r²SCAN+rVV10", "program": "dft", "known_error": "In our tests on 74 crystals, 83 quadrupole couplings of various elements lay typically 10% from the measured ones, and within 25% four times in five, though small ones can be far off."}, "notes": ["The gradients are for atoms at rest. Vzz is the tensor's principal value of largest size. A coupling is the size of eQVzz/h, for the isotope's tabulated quadrupole moment Q (Stone, IAEA, INDC(NDS)-0833, 2021). A site's number counts its element's sites in the structure's order.", "Spin–orbit coupling is left out, which can move the gradients at and beside Tl. In our tests it moved some heavy elements' by next to nothing, and Bi's in Bi₂Se₃ by over half.", "We haven't compared a gradient at Tl1 and Tl2 with measurement, so the known error doesn't cover it.", "Our tests had no ²H. Where water or a CH₃, NH₃ or NH₄ group turns, a measured coupling is an average, and can be far smaller.", "The remaining notes are on the crystal's structure and ground state.", "Another structure of this formula may hold other molecules, as an isomer does, and then isn't a form of the same compound.", "In a crystal of molecules, the gap in r²SCAN+rVV10 was typically 35 to 45% narrower than by G₀W₀ in our tests."], "caution": "Some of these results are doubtful; see the notes after them.", "structure": {"cell": {"a": 19.11, "b": 7.508, "c": 14.408, "beta": 132.63}, "sites": [["Tl", "4c", 0.0489, 0, 0.4098], ["Tl", "4c", 0.1456, 0.3404, 0.6738], ["H", "4c", 0.0362, 0.4651, 0.9305], ["H", "4c", 0.0717, 0.3045, 0.8172], ["H", "4c", 0.1165, 0.8388, 0.8026], ["H", "4c", 0.1212, 0.1864, 0.1755], ["H", "4c", 0.159, 0.58, 0.5242], ["H", "4c", 0.2511, 0.8855, 0.6559], ["C", "4c", 0.007, 0.4874, 0.1696], ["C", "4c", 0.0131, 0.3985, 0.7665], ["C", "4c", 0.0419, 0.4258, 0.3635], ["C", "4c", 0.0833, 0.6053, 0.2329], ["C", "4c", 0.1156, 0.5523, 0.4247], ["C", "4c", 0.1372, 0.635, 0.3609], ["C", "4c", 0.1722, 0.8794, 0.7137], ["C", "4c", 0.1718, 0.8046, 0.803], ["C", "4c", 0.1785, 0.1548, 0.0904], ["C", "4c", 0.1793, 0.2205, 0.1816], ["C", "4c", 0.254, 0.1985, 0.0996], ["C", "4c", 0.2478, 0.8307, 0.7226], ["O", "4c", 0.027, 0.3335, 0.4271], ["O", "4c", 0.1054, -0.0057, 0.6283], ["Cl", "4c", 0.0853, 0.0223, 0.9691], ["Cl", "4c", 0.11, 0.7121, 0.1542], ["Cl", "4c", 0.235, 0.7755, 0.4457], ["Cl", "4c", 0.2439, 0.6262, 0.0124]], "relaxed_in": "r²SCAN+rVV10", "starting_structure": "a measured one from the Crystallography Open Database"}, "values": {"sites": {"Tl1": {"Vzz_1e21_V_per_m2": -16.8, "asymmetry": 0.15}, "Tl2": {"Vzz_1e21_V_per_m2": -17.9, "asymmetry": 0.03}, "H1": {"Vzz_1e21_V_per_m2": 2.85, "asymmetry": 0.06, "isotope": "2H", "quadrupole_coupling_size_MHz": 0.197, "highest_NQR_line_MHz": 0.151}, "H2": {"Vzz_1e21_V_per_m2": 2.86, "asymmetry": 0.09, "isotope": "2H", "quadrupole_coupling_size_MHz": 0.197, "highest_NQR_line_MHz": 0.152}, "H3": {"Vzz_1e21_V_per_m2": 2.9, "asymmetry": 0.1, "isotope": "2H", "quadrupole_coupling_size_MHz": 0.2, "highest_NQR_line_MHz": 0.155}, "H4": {"Vzz_1e21_V_per_m2": 2.84, "asymmetry": 0.06, "isotope": "2H", "quadrupole_coupling_size_MHz": 0.197, "highest_NQR_line_MHz": 0.151}, "H5": {"Vzz_1e21_V_per_m2": 2.86, "asymmetry": 0.09, "isotope": "2H", "quadrupole_coupling_size_MHz": 0.197, "highest_NQR_line_MHz": 0.152}, "H6": {"Vzz_1e21_V_per_m2": 2.88, "asymmetry": 0.08, "isotope": "2H", "quadrupole_coupling_size_MHz": 0.199, "highest_NQR_line_MHz": 0.153}, "C1": {"Vzz_1e21_V_per_m2": 2.74, "asymmetry": 0.29}, "C2": {"Vzz_1e21_V_per_m2": 1.91, "asymmetry": 0.17}, "C3": {"Vzz_1e21_V_per_m2": -2.86, "asymmetry": 0.66}, "C4": {"Vzz_1e21_V_per_m2": 3.11, "asymmetry": 0.6}, "C5": {"Vzz_1e21_V_per_m2": 1.39, "asymmetry": 0.39}, "C6": {"Vzz_1e21_V_per_m2": -3.09, "asymmetry": 0.94}, "C7": {"Vzz_1e21_V_per_m2": -2.9, "asymmetry": 0.64}, "C8": {"Vzz_1e21_V_per_m2": 1.46, "asymmetry": 0.34}, "C9": {"Vzz_1e21_V_per_m2": 3.3, "asymmetry": 0.53}, "C10": {"Vzz_1e21_V_per_m2": 2.64, "asymmetry": 0.3}, "C11": {"Vzz_1e21_V_per_m2": -3.07, "asymmetry": 0.88}, "C12": {"Vzz_1e21_V_per_m2": 1.85, "asymmetry": 0.17}, "O1": {"Vzz_1e21_V_per_m2": 12.8, "asymmetry": 0.57, "isotope": "17O", "quadrupole_coupling_size_MHz": 7.93, "highest_NQR_line_MHz": 2.25}, "O2": {"Vzz_1e21_V_per_m2": 13.0, "asymmetry": 0.48, "isotope": "17O", "quadrupole_coupling_size_MHz": 8.07, "highest_NQR_line_MHz": 2.32}, "Cl1": {"Vzz_1e21_V_per_m2": 36.2, "asymmetry": 0.12, "Vzz_axis": "towards a neighbouring C", "isotope": "35Cl", "quadrupole_coupling_size_MHz": 71.5, "highest_NQR_line_MHz": 35.8}, "Cl2": {"Vzz_1e21_V_per_m2": 36.1, "asymmetry": 0.11, "Vzz_axis": "towards a neighbouring C", "isotope": "35Cl", "quadrupole_coupling_size_MHz": 71.4, "highest_NQR_line_MHz": 35.7}, "Cl3": {"Vzz_1e21_V_per_m2": 34.3, "asymmetry": 0.17, "Vzz_axis": "towards a neighbouring C", "isotope": "35Cl", "quadrupole_coupling_size_MHz": 67.7, "highest_NQR_line_MHz": 34.0}, "Cl4": {"Vzz_1e21_V_per_m2": 35.5, "asymmetry": 0.18, "Vzz_axis": "towards a neighbouring C", "isotope": "35Cl", "quadrupole_coupling_size_MHz": 70.0, "highest_NQR_line_MHz": 35.2}}}, "ground_state": {"method": "r²SCAN+rVV10", "program": "dft", "energy_above_hull_meV_per_atom": 351, "magnetic_order": "none"}, "notes_on_the_results": {"notes": ["By Löwdin's projections, Cl1's p orbital along the axis of Vzz holds 1.26 electrons, and the two across it 1.94 each on average; Cl2's p orbital along the axis of Vzz holds 1.26 electrons, and the two across it 1.93 each on average; Cl4's p orbital along the axis of Vzz holds 1.26 electrons, and the two across it 1.93 each on average. These counts move charge from anions to cations, so they compare only between sites with like neighbours, and to about 0.03 electron. In our tests such counts followed large changes of a gradient, but not always those of about 10%.", "Where the asymmetry is near 1, Vzz's sign and axis say little.", "The remaining notes are on the crystal's structure and ground state.", "Another structure of this formula, a measured one (COD 7207346) in space group P2_1/c, lies 13 meV per atom below the crystal."]}, "run_times": {"this_property": ["r²SCAN+rVV10 single point with electric field gradients (52 atoms, 48 k-points): 83 s on 16 vCPUs (Intel Xeon).", "r²SCAN+rVV10 single point (52 atoms, 48 k-points): 49 s on 16 vCPUs (Intel Xeon).", "Together these used 35 vCPU-minutes."]}}